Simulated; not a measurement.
{"formula": "Mg9Si5", "space_group": "R32", "property": "Bader charges", "method": {"name": "r²SCAN, with Bader's analysis of the density", "program": "our DFT code", "known_error": "In our tests on over 100 crystals, our DFT code's and VASP's mean charges of an element differed by 0.01 e in the median, and by about 0.3 e at most, in perchlorates, where our DFT code's match a calculation with all the electrons."}, "notes": ["Sites are numbered by element in the order of the structure's list, and are given only where an element's atoms differ by 0.05 e or more.", "A Bader charge is not an oxidation state: in a salt it's usually smaller, and in an alloy it also counts how the atoms share the space.", "Our own script averages the atoms' charges, and gives any maximum of the density on a bond between two like atoms of a non-metal or metalloid to those atoms."], "caution": "The crystal's structure or ground state is in some doubt; see the notes after the results.", "values": {"mean_charges_e": {"Mg": 1.55, "Si": -2.79}, "charges_of_unlike_sites_e": {"Si1": -3.22, "Si2": -2.49, "Si3": -2.1, "Si4": -2.98, "Si5": -3.15}, "mean_basin_volumes_Å3": {"Mg": 6.9, "Si": 41.9}}, "structure": {"cell": {"a": 7.152, "c": 36.812}, "sites": [["Mg", "9d", 0.2566, 0, 0], ["Mg", "9e", 0.7477, 0, 0.5], ["Mg", "18f", 0.0153, 0.2694, 0.8892], ["Mg", "18f", 0.0155, 0.607, 0.0543], ["Si", "6c", 0, 0, 0.0557], ["Si", "6c", 0, 0, 0.1665], ["Si", "6c", 0, 0, 0.2335], ["Si", "6c", 0, 0, 0.3314], ["Si", "6c", 0, 0, 0.4423]], "relaxed_in": "r²SCAN", "starting_structure": "a calculated one from the Open Quantum Materials Database"}, "ground_state": {"method": "r²SCAN", "program": "our DFT code", "energy_above_hull_meV_per_atom": 81, "magnetic_order": "none"}, "notes_on_the_results": {"notes": ["The remaining notes are on the crystal's structure and ground state.", "Another structure of this formula, one from the Materials Project in space group P6_3/m, lies 12 meV per atom below the crystal.", "In r²SCAN, a gap as narrow as this crystal's is often half the real one, or less."]}, "run_times": {"this_property": ["Our DFT code, r²SCAN single point with Bader charges (28 atoms, 81 k-points): 20 s on 16 vCPUs (Intel Xeon)."]}}